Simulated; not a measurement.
{"formula": "Ta13Nb3", "space_group": "Amm2", "property": "optical response and colour of a metal", "method": {"name": "r²SCAN", "program": "dft", "known_error": "In our tests on 21 metals, its reflectance near 633 nm missed the measured one by 4 percentage points in the median, but by 19 to 28 in copper, TiN and AuAl₂, and in an earlier test by 38 in VN."}, "notes": ["The spectrum is that of independent particles, without local fields or spin–orbit coupling. The free electrons' damping isn't calculated, but taken as 0.1 eV. The transitions between bands are smeared by 0.1 eV, and their lifetimes, which would smooth peaks and dips, are left out.", "A reflectance is a flat surface's at normal incidence, and the colour is that of its mirror reflection in daylight. They and ε are means over polarisations. The film is free-standing and has that mean ε, and the sunlight is AM1.5G. The sphere is far smaller than the wavelength, and a value for a range is a mean over photon energy. The dip is the lowest clear local minimum from 390 to 750 nm, and its place is only rough.", "The lowest plasmon is taken as the first energy at which ε₁ rises through zero with an ε₂ under 2, or under 5 if that zero is sharp. The strongest peak of energy loss can lie far higher. Over 8 eV ε₁ often grazes zero, so the plasmon can be many eV wide, and another zero could have counted. Its energy hasn't been tested against measurement."], "values": {"unscreened_plasma_energy_of_free_electrons_eV": 8.08, "least_unscreened_plasma_energy_over_polarisations_eV": 8.03, "polarisation_of_plasmon_and_onset": "none, as they are those of the mean ε", "lowest_plasmon_eV": 21.64, "interband_onset_eV": null, "reflectance_percent": {"450 nm": 44, "550 nm": 38, "633 nm": 52, "650 nm": 58}, "permittivity_at_633_nm": {"ε1": -4.0, "ε2": 7.4}, "dip_in_reflectance": {"wavelength_nm": 560, "reflectance_percent": 38}, "interband_ε2": {"0.5 eV": 18, "0.75 eV": 7.6, "1 eV": 7.0, "1.25 eV": 8.0, "1.5 eV": 7.8, "2 eV": 6.7, "3 eV": 16, "5 eV": 17}, "plasmonic_quality_−ε1/ε2_at_633_nm": 0.54, "colour_CIELAB": {"L*": 70, "a*": 9, "b*": -4, "C*": 10}, "sunlight_absorbed_by_an_opaque_piece_percent": 32, "daylight_through_a_10_nm_film_percent": 42, "width_of_hyperbolic_range_eV": 0.0, "absorption_of_a_small_sphere_in_water_um2_per_um3": {"400 to 700 nm": 18, "700 to 1350 nm": 3.7}, "mean_interband_ε2_from_800_to_2500_nm": 8.5}, "structure": {"cell": {"a": 6.585, "b": 9.359, "c": 9.361}, "sites": [["Ta", "2a", 0, 0, 0], ["Ta", "2a", 0, 0, 0.4986], ["Ta", "2b", 0.5, 0, 0.0001], ["Ta", "4c", 0.2503, 0, 0.7489], ["Ta", "4d", 0, 0.2493, 0.2494], ["Ta", "4e", 0.5, 0.2493, 0.2493], ["Ta", "8f", 0.2504, 0.2497, 0.4993], ["Nb", "2b", 0.5, 0, 0.4984], ["Nb", "4c", 0.2504, 0, 0.2498]], "relaxed_in": "r²SCAN", "starting_structure": "a calculated one from the Alexandria database"}, "ground_state": {"method": "r²SCAN", "program": "dft", "energy_above_hull_meV_per_atom": 10, "magnetic_order": "none"}, "notes_on_the_results": {"notes": ["The free electrons' plasma energy is 8.08 eV (8.2 along a, 8.0 along b and 8.0 along c). The mean ε₁ first rises through zero at 2.11 eV, but with an ε₂ of 8.4 that is too damped to count as a plasmon. The lowest zero that is sharp, or has little loss, is the plasmon at 21.64 eV.", "Up to 8 eV, the mean ε₂ of the transitions between bands has local peaks of 17 at 3.2 eV and 22 at 5.6 eV. It is already over 1 at 0.3 eV, the lowest energy that is looked at, so no onset is given. A clear window, in which it stays under 1 just above the plasmon, is looked for only where the plasmon lies under 5 eV.", "Between 0.5 and 5 eV, a small sphere of it in water absorbs with its most prominent peak at 1.97 eV, where its cross-section for each volume is 28 μm² per μm³ and ε is −3.5 + 7.4i for the polarisation that absorbs most. The sphere's plasmon needs ε₁ near −3.5 and a small ε₂.", "From 5.39 eV to 5.46 eV, ε₁ is negative for one polarisation and positive for another. But to count as hyperbolic it has to be larger in size than ε₂ in both, and no such range is 0.05 eV wide. Within that stretch it comes nearest at 5.43 eV, where ε is 0.68 + 20i along a, −0.88 + 22i along b and −0.54 + 22i along c."]}, "run_times": {"this_property": ["r²SCAN single point with independent-particle optics (16 atoms, 200 k-points, 100-point k-mesh for the optics, 277 bands, k·p interpolation between the k-points): 7.4 min on 4 vCPUs (AMD EPYC)."]}}